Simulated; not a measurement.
{"material": "amorphous SiO₂/largely crystalline HfO₂ with an oxide layer of 75% B and 25% Ba", "family": "dipole layers between amorphous silica and largely crystalline hafnia", "design": {"dopant": "B", "codopant": "Ba", "share": 25}, "added_cations_1e14_per_cm2": {"B": 5.44, "Ba": 1.81}, "method": "Learned potentials made this structure. NEP89 quenched the two films, and PET-MAD relaxed them, and then, with every mass set to 25 u, melted the middle of the stack at 5000 K, held it at 3200 K for 4.5 ps, cooled it to 1400 K in 9 ps and then to 100 K, and relaxed it. r²SCAN at 500 eV (PAW, Γ point, dipole correction) then relaxed it for up to 12 steps, towards 0.12 eV/Å. Atoms tagged 0 stayed where the potentials put them, and those tagged 2 moved as one body. The undoped stacks' and crystalline oxides' values were calculated beforehand in the DFT code, with the same PAW files. A threshold shift is the vacuum step of a blank, which is the same stack with a layer of HfO₂, less this stack's.", "check_against_measurements": "This method missed its check: for six elements, differences between mean shifts were 0.32 V off, where 0.25 was allowed and predicting no change gives 0.44. That supports a large change's direction, and not its size. The other quantities are unchecked. No measured shift was compared for B. No measured shift was compared for Ba.", "limits": "There is no silicon channel, gate metal or fixed charge, and the layer was put at the interface by hand. The potentials have no explicit long-range electrostatics. PET-MAD's energies favour large dipoles more than r²SCAN's do, so it probably exaggerates differences between layers. The slab's free faces can set its gap. The melt's height is fixed by an assumed volume for each oxide, which the added thickness mostly repeats.", "note": "This is one small glass. Its step scatters from glass to glass by 0.6 to 1.2 V, depending on the layer, so only the mean of many is a prediction. A state's shares are as the DFT code divides it among the atoms, and another division would give other shares.", "zero_of_the_shifts": "The blank only adds HfO₂ to HfO₂, which should shift nothing, yet its vacuum step lies 0.26 ± 0.05 V from that of the stack with no layer, for an unknown cause. So the zero of these shifts is unsure by about that much, and those from the blank were mostly more negative than the measured ones.", "threshold_shift_of_all_cells_V": {"mean": -0.662, "standard_error": 0.083, "cells": 128, "mean_from_the_stack_with_no_layer": -0.397}, "r2SCAN": {"vacuum_step_hafnia_less_silica_eV": -3.824, "slab_gap_eV": 1.913, "highest_filled_state_shares": {"Si": 0.04, "O": 0.94, "Hf": 0.0, "B": 0.0, "Ba": 0.02}, "lowest_empty_state_shares": {"Si": 0.0, "O": 0.39, "Hf": 0.61, "B": 0.0, "Ba": 0.0}, "threshold_shift_V": 2.406, "largest_force_left_eV_per_angstrom": 0.096, "dopants": {"B": {"effective_coordination_number": 2.85, "oxygen_bond_angstrom": 1.371, "share_of_its_oxygens_on_Si": 0.24, "share_of_its_oxygens_on_Hf": 0.65}, "Ba": {"effective_coordination_number": 2.57, "oxygen_bond_angstrom": 2.495, "share_of_its_oxygens_on_Si": 0.8, "share_of_its_oxygens_on_Hf": 0.2}}, "Si_O_Si_bridges": 44, "oxygens_on_one_Si": 8, "O_O_bonds": 0}, "structure_from_the_learned_potentials": {"cell_angstrom": [10.5, 10.5, 29.0], "elements": "Si O O Si Si Si Si O O Si Si O Si O O O O O O Si O O Si O O O O Si O Si O Si O O O O O O Si O O O Si O Si O Si Si O Si O Si Si O O Si O O O O O O O Si O Si O O O O O O O O O Hf Hf Hf O O O Hf O Hf O Hf O Hf Hf Hf O O O Hf O O Hf Hf O O Hf Hf O O O Hf O O Hf O O Hf O O O O O Hf Hf O O Hf O O Hf O O Hf Hf O O O O O O O O O O O Hf O O O B B O O B O O O B O O B O O O Ba Ba O B", "tags": "0001100000110101011101100110010111110111010011111000110111100100101010101212122222122221221121121121212111221112112121221122122221112112112111221111111111111111111", "positions_angstrom": [[0.76, 0.581, 5.968], [4.452, 4.374, 8.134], [8.65, 3.185, 6.857], [4.896, 3.305, 11.892], [9.905, 5.261, 10.37], [4.683, 7.5, 6.667], [5.706, 1.906, 6.06], [0.191, 9.733, 6.675], [2.17, 0.05, 5.316], [8.631, 1.666, 6.268], [7.237, 6.676, 10.835], [4.551, 7.847, 10.468], [9.533, 9.768, 7.817], [1.631, 7.25, 12.371], [4.379, 6.017, 6.055], [0.229, 4.288, 11.364], [1.183, 1.844, 6.893], [10.415, 0.773, 11.632], [8.617, 5.898, 11.159], [1.161, 0.855, 12.644], [5.341, 3.475, 5.796], [5.691, 9.944, 9.212], [8.556, 4.156, 14.524], [3.704, 10.429, 7.57], [3.813, 7.754, 8.023], [5.084, 10.073, 11.736], [0.294, 6.539, 10.033], [9.352, 4.511, 7.461], [2.787, 3.875, 6.157], [5.859, 5.491, 13.291], [4.206, 8.718, 5.677], [0.375, 3.727, 12.843], [10.255, 10.04, 9.217], [9.316, 3.366, 13.335], [1.341, 2.448, 12.882], [4.22, 1.919, 12.467], [7.197, 1.58, 5.518], [6.968, 8.259, 11.133], [3.302, 4.312, 9.294], [6.182, 5.907, 11.776], [8.646, 0.603, 7.51], [3.919, 3.762, 10.664], [1.56, 3.396, 7.105], [2.054, 3.38, 8.65], [3.309, 7.425, 9.51], [4.722, 4.362, 13.158], [0.941, 7.696, 11.023], [3.898, 0.684, 11.499], [2.046, 8.318, 9.957], [7.62, 7.162, 7.816], [9.89, 1.242, 5.275], [4.726, 0.668, 8.601], [5.648, 9.042, 10.574], [2.461, 0.13, 11.991], [8.622, 8.436, 7.813], [9.665, 10.106, 10.731], [7.042, 6.623, 9.228], [3.918, 1.146, 9.924], [8.24, 2.992, 15.631], [9.582, 4.357, 9.057], [0.354, 4.46, 6.826], [10.203, 8.709, 11.373], [4.675, 0.869, 5.341], [4.265, 4.461, 6.51], [8.145, 10.492, 10.818], [3.661, 10.243, 5.945], [2.912, 5.854, 9.586], [8.454, 5.859, 7.232], [5.433, 6.702, 14.259], [5.608, 1.663, 7.678], [5.893, 5.135, 16.898], [6.298, 7.531, 6.929], [2.069, 10.246, 17.793], [6.531, 1.553, 23.723], [10.001, 6.685, 18.25], [5.093, 1.552, 22.197], [5.986, 1.609, 18.545], [10.348, 5.047, 22.193], [6.205, 10.301, 21.91], [8.976, 5.046, 23.661], [3.679, 6.807, 21.718], [10.343, 1.551, 22.194], [7.389, 2.876, 17.809], [5.09, 8.553, 22.203], [3.677, 10.305, 21.715], [7.678, 10.3, 23.295], [8.937, 3.292, 21.71], [3.265, 6.934, 19.624], [7.681, 6.8, 23.295], [7.681, 3.297, 23.293], [4.65, 1.534, 20.072], [2.047, 6.916, 18.034], [3.72, 8.557, 23.675], [0.911, 5.179, 18.243], [7.368, 7.181, 17.923], [8.931, 6.802, 21.71], [3.228, 10.29, 19.66], [8.575, 10.307, 19.664], [1.279, 8.552, 23.722], [1.763, 3.249, 18.117], [2.428, 6.802, 23.3], [8.608, 3.38, 19.65], [6.214, 3.3, 21.902], [7.366, 1.614, 19.993], [9.332, 10.136, 15.155], [3.139, 3.166, 19.614], [0.964, 3.299, 21.902], [6.536, 5.048, 23.723], [0.616, 1.481, 18.105], [7.029, 10.409, 18.133], [9.53, 5.211, 15.256], [2.43, 3.299, 23.296], [7.539, 5.025, 19.783], [7.44, 8.591, 19.97], [0.957, 6.801, 21.909], [9.955, 8.541, 20.039], [0.955, 10.303, 21.909], [8.495, 6.791, 19.586], [2.426, 10.303, 23.299], [8.972, 8.552, 23.665], [9.937, 10.266, 18.203], [6.074, 8.645, 18.365], [3.721, 1.552, 23.671], [3.686, 3.298, 21.714], [6.67, 6.826, 15.94], [6.206, 6.802, 21.912], [1.284, 5.049, 23.722], [10.342, 8.552, 22.195], [5.097, 5.049, 22.198], [10.164, 4.802, 19.985], [5.348, 8.072, 16.628], [2.097, 8.654, 19.839], [8.927, 10.302, 21.708], [2.427, 5.063, 19.824], [4.676, 8.598, 19.891], [6.532, 8.551, 23.725], [9.962, 1.637, 19.936], [6.42, 3.002, 11.637], [1.279, 1.555, 23.724], [2.083, 1.426, 19.763], [0.558, 8.478, 18.223], [3.351, 9.978, 15.726], [3.725, 5.05, 23.667], [8.971, 1.546, 23.668], [0.047, 0.345, 15.165], [8.452, 3.03, 16.969], [0.962, 4.767, 13.944], [7.214, 4.975, 14.152], [9.345, 8.811, 15.634], [1.172, 5.244, 16.247], [4.859, 5.946, 18.91], [0.861, 0.141, 14.063], [0.422, 5.076, 15.168], [9.636, 3.232, 17.693], [4.825, 3.579, 18.455], [3.268, 10.283, 16.953], [4.371, 0.14, 17.895], [0.374, 1.231, 16.133], [0.027, 8.431, 16.257], [2.773, 7.782, 14.434], [7.469, 1.078, 12.802], [8.236, 8.031, 15.472], [5.252, 4.925, 18.041]]}, "structure_after_r2SCAN": {"cell_angstrom": [10.5, 10.5, 29.0], "elements": "Si O O Si Si Si Si O O Si Si O Si O O O O O O Si O O Si O O O O Si O Si O Si O O O O O O Si O O O Si O Si O Si Si O Si O Si Si O O Si O O O O O O O Si O Si O O O O O O O O O Hf Hf Hf O O O Hf O Hf O Hf O Hf Hf Hf O O O Hf O O Hf Hf O O Hf Hf O O O Hf O O Hf O O Hf O O O O O Hf Hf O O Hf O O Hf O O Hf Hf O O O O O O O O O O O Hf O O O B B O O B O O O B O O B O O O Ba Ba O B", "tags": "0001100000110101011101100110010111110111010011111000110111100100101010101212122222122221221121121121212111221112112121221122122221112112112111221111111111111111111", "positions_angstrom": [[0.76, 0.581, 5.968], [4.452, 4.374, 8.134], [8.65, 3.185, 6.857], [4.847, 3.338, 11.885], [9.862, 5.299, 10.346], [4.683, 7.5, 6.667], [5.706, 1.906, 6.06], [0.191, 9.733, 6.675], [2.17, 0.05, 5.316], [8.631, 1.666, 6.268], [7.202, 6.692, 10.829], [4.514, 7.855, 10.468], [9.533, 9.768, 7.817], [1.577, 7.208, 12.294], [4.379, 6.017, 6.055], [0.236, 4.364, 11.341], [1.183, 1.844, 6.893], [10.397, 0.881, 11.546], [8.563, 5.879, 11.175], [1.082, 0.933, 12.618], [5.341, 3.475, 5.796], [5.685, 9.955, 9.234], [8.41, 4.263, 14.427], [3.704, 10.429, 7.57], [3.813, 7.754, 8.023], [5.022, 10.062, 11.753], [0.179, 6.621, 9.984], [9.352, 4.511, 7.461], [2.787, 3.875, 6.157], [5.711, 5.554, 13.217], [4.206, 8.718, 5.677], [0.304, 3.801, 12.816], [10.266, 10.047, 9.208], [9.22, 3.471, 13.274], [1.258, 2.515, 12.929], [4.233, 1.926, 12.462], [7.197, 1.58, 5.518], [6.933, 8.271, 11.162], [3.285, 4.322, 9.276], [6.09, 5.944, 11.721], [8.646, 0.603, 7.51], [3.878, 3.756, 10.653], [1.56, 3.396, 7.105], [2.054, 3.38, 8.65], [3.283, 7.427, 9.495], [4.6, 4.403, 13.134], [0.894, 7.736, 10.971], [3.86, 0.696, 11.502], [2.021, 8.334, 9.926], [7.62, 7.162, 7.816], [9.89, 1.242, 5.275], [4.726, 0.668, 8.601], [5.613, 9.044, 10.582], [2.417, 0.191, 12.055], [8.622, 8.436, 7.813], [9.658, 10.159, 10.703], [7.035, 6.646, 9.23], [3.899, 1.138, 9.928], [8.032, 3.101, 15.523], [9.582, 4.357, 9.057], [0.354, 4.46, 6.826], [10.225, 8.799, 11.4], [4.675, 0.869, 5.341], [4.265, 4.461, 6.51], [8.133, 10.506, 10.785], [3.661, 10.243, 5.945], [2.875, 5.86, 9.584], [8.454, 5.859, 7.232], [5.24, 6.781, 14.16], [5.608, 1.663, 7.678], [5.64, 5.236, 16.825], [6.298, 7.531, 6.929], [1.801, 10.355, 17.68], [6.194, 1.64, 23.626], [9.727, 6.762, 18.18], [4.756, 1.638, 22.1], [5.701, 1.702, 18.447], [10.012, 5.134, 22.096], [5.869, 10.387, 21.813], [8.639, 5.132, 23.564], [3.343, 6.894, 21.621], [10.006, 1.638, 22.097], [7.112, 2.925, 17.673], [4.754, 8.64, 22.106], [3.341, 10.392, 21.618], [7.342, 10.387, 23.198], [8.601, 3.378, 21.613], [2.974, 7.031, 19.525], [7.344, 6.886, 23.198], [7.345, 3.383, 23.196], [4.348, 1.622, 19.978], [1.758, 7.017, 17.96], [3.383, 8.644, 23.578], [0.638, 5.263, 18.165], [7.112, 7.276, 17.832], [8.594, 6.888, 21.614], [2.93, 10.386, 19.552], [8.272, 10.389, 19.561], [0.942, 8.639, 23.625], [1.473, 3.322, 18.049], [2.092, 6.888, 23.203], [8.3, 3.465, 19.551], [5.878, 3.386, 21.805], [7.047, 1.718, 19.909], [9.101, 10.211, 15.05], [2.845, 3.245, 19.512], [0.628, 3.386, 21.805], [6.2, 5.134, 23.626], [0.327, 1.565, 17.999], [6.739, 10.487, 18.066], [9.375, 5.3, 15.194], [2.094, 3.386, 23.199], [7.228, 5.105, 19.691], [7.134, 8.668, 19.898], [0.621, 6.888, 21.812], [9.645, 8.633, 19.944], [0.619, 10.389, 21.812], [8.198, 6.871, 19.486], [2.09, 10.389, 23.202], [8.635, 8.638, 23.568], [9.652, 10.355, 18.12], [5.786, 8.715, 18.279], [3.385, 1.639, 23.574], [3.35, 3.385, 21.617], [6.421, 6.912, 15.836], [5.87, 6.889, 21.814], [0.948, 5.136, 23.625], [10.006, 8.639, 22.098], [4.761, 5.136, 22.101], [9.848, 4.892, 19.917], [5.089, 8.16, 16.532], [1.8, 8.758, 19.751], [8.591, 10.389, 21.611], [2.153, 5.151, 19.736], [4.376, 8.688, 19.81], [6.195, 8.637, 23.628], [9.644, 1.722, 19.85], [6.391, 3.119, 11.678], [0.942, 1.642, 23.627], [1.779, 1.504, 19.696], [0.269, 8.553, 18.116], [3.112, 10.144, 15.613], [3.388, 5.137, 23.57], [8.635, 1.633, 23.571], [-0.187, 0.425, 15.066], [8.19, 3.129, 16.859], [0.844, 4.847, 13.932], [7.072, 5.116, 14.118], [9.091, 8.894, 15.532], [0.982, 5.327, 16.223], [4.585, 6.068, 18.818], [0.655, 0.205, 14.005], [0.262, 5.165, 15.119], [9.354, 3.344, 17.616], [4.552, 3.696, 18.394], [3.007, 10.411, 16.844], [4.098, 0.236, 17.809], [0.086, 1.335, 16.04], [-0.241, 8.509, 16.181], [2.713, 7.926, 14.255], [7.387, 1.122, 12.71], [7.981, 8.12, 15.381], [4.985, 5.031, 17.962]]}, "run_times": ["melt and quench of 2 cells with the learned potential PET-MAD, 64 runs (163 atoms): 2,264 to 5,945 s each on 4 vCPUs (AMD EPYC, Intel Xeon).", "r²SCAN relaxation, 128 runs (163 atoms): 100 to 1,123 s each on 16 vCPUs (AMD EPYC, Intel Xeon).", "HSE06 single point, 4 runs (163 atoms): 363 to 443 s each on 16 vCPUs (AMD EPYC)."]}